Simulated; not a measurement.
{"material": "amorphous Ga₂₇Te₅₉Se₁₄", "family": "selector and phase-change alloys", "design": {"base": "Te", "second": "Ga", "second_percent": 27, "third": "Se", "third_percent": 14, "fourth": null, "fourth_percent": 0}, "nominal_atomic_percent": {"Ga": 27.0, "Se": 14.0, "Te": 59.0}, "method": "A learned potential (a NEP) cooled 6 melts of about 100 atoms (starting temperature 1200 K) at 0.7 K/ps, under 0.3 GPa, and another, PET-MAD, annealed them. r²SCAN+rVV10 then relaxed each glass's atoms and volume at 0 K. The melts were cooled under a load, which was chosen to bring six trial glasses near their measured densities. So fast a quench leaves more disorder than a real glass has, and the composition may really crystallise or unmix. The cells were relaxed in r²SCAN+rVV10 at one k-point, without spin, first by VASP and then more tightly by our DFT code, which moved a cell's atoms by up to 0.37 Å. The density, the neighbours, the spectrum and HSE06's levels are our DFT code's, of the cells as it left them. The moduli, the formation energy and any dielectric constant are VASP's, of the cells as VASP had left them. A cell counts as relaxed if no force is over 0.15 eV/Å. A learned potential proposes how the ions follow a strain or a field, and directions in which it slides are pinned. That can leave one cell's modulus a fifth too high. The moduli are Voigt's averages, an upper bound. Neighbours are counted within 0.4 Å of the sum of their covalent radii but not across four-membered rings, and their means are over the atoms. The mean bond length averages each kind of bond's median. The formation energy is from the elements' crystals and molecules, whose runs had their own cutoff and k-meshes, with no correction. The electrons' responses are plain r²SCAN's. The spectrum is our DFT code's, of independent electrons on a 2×2×2 mesh, with the empty bands raised by HSE06's shift. Tauc's line is fitted where α is 100,000 to 400,000 per cm. The index is at 1550 nm, from that spectrum alone. The index leaves out the defects' absorption, below the Tauc gap or under 0.25 eV in r²SCAN. From that cut up to the foot of the range of Tauc's fit, or to 0.2 eV above the cut if that is higher, ε₂ is capped by a curve of Tauc's form, (1 − cut/E)², which is scaled to meet the spectrum there, so that ε₂ falls to zero with no step. That shape is a choice. The index's standard error holds the cut and the cap still. A nearly gapless cell's index can be a fifth from the others'. The gap between a cell's HSE06 levels is left out where its gap at Γ in r²SCAN+rVV10 is under 0.25 eV, as such a cell may have a lower state with spin. In plain r²SCAN the mean gap of the cells whose HSE06 gaps are given is 0.48 eV at Γ, but 0.43 eV on the spectrum's mesh, so a gap at Γ can overstate a cell's band gap.", "check_against_measurements": {"summary": "Against measurements on chalcogenide films and glasses, this method's mean error, and its root-mean-square error in a change, were: density 3% low and 4% (32 cases, and 1 with no value); Young's modulus 14% low and 20% (32 cases); index 7% high and 11% (18 cases); dielectric constant κ 4% high and 24% (8 cases, and 2 with no value); Tauc gap 22% low and 29% (27 cases). Over amorphous materials of all sorts, they were 1% high and 2% for 50 bond lengths, and 1% high and 13% for 53 coordination numbers. Between like materials the Tauc gap did no better than predicting no change. There were too few cases to judge dielectric constant κ. No formation energy or thermal conductivity was compared. The check didn't have the cap on the spectrum, or our DFT code's relaxation, spectra and levels, so the errors with those are untested.", "properties": {"density": {"bar": "met", "least_change_taken_as_resolved": "10%"}, "Young's modulus": {"bar": "missed, with an error in a change of 20%, against a bar of 13% and 44% for predicting no change", "least_change_taken_as_resolved": "22%"}, "refractive index": {"bar": "missed, with an error in a change of 11%, against a bar of 3.5% and 22% for predicting no change", "least_change_taken_as_resolved": "13%"}, "mean bond length": {"bar": "missed, with an error in a change of 2.7% among films, against a bar of 2% and 22% for predicting no change", "least_change_taken_as_resolved": "4%"}, "mean coordination number": {"bar": "missed, with an error in a change of 13% (15% among films), against a bar of 10% and 69% for predicting no change", "least_change_taken_as_resolved": "17%"}}, "failed": {"Tauc gap, between like materials": "an error in a change of 29%, against a bar of 9% and 24% for predicting no change"}}, "density_g_per_cm3": {"mean": 5.296, "standard_error": 0.016, "cells": 6}, "youngs_modulus_gpa": null, "refractive_index": {"mean": 3.427, "standard_error": 0.007, "cells": 6}, "static_dielectric_constant": {"mean": 21.262, "standard_error": 1.309, "cells": 2}, "tauc_gap_ev": {"mean": 0.925, "standard_error": 0.049, "cells": 6}, "mean_coordination": {"mean": 2.88, "standard_error": 0.025, "cells": 6}, "mean_bond_length_angstrom": {"mean": 2.635, "standard_error": 0.003, "cells": 6}, "formation_energy_ev_per_atom": {"mean": -0.23, "standard_error": 0.001, "cells": 6}, "reuss_lower_bound_on_youngs_modulus_gpa": null, "neighbours": {"Ga": {"Se": {"number": 1.259, "median_distance_angstrom": 2.438}, "Te": {"number": 2.741, "median_distance_angstrom": 2.639}}, "Se": {"Ga": {"number": 2.429, "median_distance_angstrom": 2.438}, "Te": {"number": 0.155, "median_distance_angstrom": 2.704}}, "Te": {"Ga": {"number": 1.254, "median_distance_angstrom": 2.639}, "Se": {"number": 0.037, "median_distance_angstrom": 2.704}, "Te": {"number": 1.147, "median_distance_angstrom": 2.821}}}, "spectrum": {"note": "Near and below the gap it includes the defect states that so fast a quench leaves. There one cell's transition can dominate, and so coarse a mesh can exaggerate it. Points that those lowest transitions dominate are left out.", "photon_energy_ev": [0.9, 1.4, 1.9, 2.4, 2.9, 3.4, 3.9], "epsilon_2": [2.154, 3.598, 7.534, 10.374, 11.264, 10.901, 9.515]}, "each_cells_hse06_gap_between_levels_at_gamma_ev": [0.686, null, null, 0.939, 0.793, null], "hse06_shift_of_the_spectrum_ev": 0.339, "each_cells_refractive_index": [3.437, 3.4, 3.417, 3.429, 3.454, 3.427], "notes_on_the_results": {"why_null": "Values of youngs_modulus_gpa and reuss_lower_bound_on_youngs_modulus_gpa that aren't known to be sound are left out.", "remarks": ["Cell 2 gave no response to a field. As VASP had left it, its gap in r²SCAN is under 0.25 eV, which is too narrow for a finite field.", "Cell 3 gave no response to a field. As VASP had left it, its gap in r²SCAN is under 0.25 eV, which is too narrow for a finite field.", "HSE06's highest filled and lowest empty levels at Γ may be a defect's.", "HSE06's shift is how much further apart it puts the six levels on each side of the gap, on average, than r²SCAN does.", "Tauc's line is fitted to the cells' mean r²SCAN spectrum of independent electrons, raised by HSE06's shift, where α is 100,000 to 400,000 cm⁻¹.", "The cells that have a spectrum have a mean density of 5.296 g/cm³.", "The index depends on the place and the shape of its cut. With a linear ramp from 0.2 eV below the cut to 0.2 eV above it, in place of the cap, it would be 3.545."]}, "run_times": ["melt and quench on a learned NEP in LAMMPS, and an anneal on PET-MAD-S 1.6, 6 runs (98 to 102 atoms): 971 to 1,168 s each on 4 vCPUs (AMD EPYC).", "r²SCAN+rVV10 relaxation in our DFT code, 6 runs (98 to 102 atoms): 113 to 241 s each on 8 vCPUs (AMD EPYC, Intel Xeon).", "r²SCAN optical spectrum and HSE06 levels in our DFT code, 6 runs (98 to 102 atoms): 124 to 309 s each on 16 vCPUs (AMD EPYC, Intel Xeon)."]}